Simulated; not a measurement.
{"formula": "C12H17FN2O3", "space_group": "P-1", "property": "spin–orbit splittings at the band edges", "method": {"name": "r²SCAN with spin–orbit coupling", "program": "dft", "known_error": "In our tests on 11 semiconductors with no atom heavier than tellurium, r²SCAN's split-off energies were typically 5% under the measured ones (in Carrier and Wei, arXiv:cond-mat/0403409), while its gaps are usually too narrow, and its spin splittings have had only one test against measurement (Sakano et al., arXiv:1205.3005)."}, "notes": ["The bands, and so the gap, were made self-consistent with spin–orbit coupling, with no atom moved.", "The crystal has an inversion, which with time reversal keeps every level twofold, so no band's spins are split.", "Coordinates of k are in the reciprocal axes of the conventional cell.", "The remaining notes are on the crystal's structure and ground state.", "In a crystal of molecules, the gap in r²SCAN+rVV10 was typically 35 to 45% narrower than by G₀W₀ in our tests."], "structure": {"cell": {"a": 5.299, "b": 9.473, "c": 12.088, "alpha": 81.04, "beta": 85.97, "gamma": 80.74}, "sites": [["C", "2i", 0.0273, 0.2887, 0.0375], ["C", "2i", 0.1307, 0.7643, 0.0436], ["C", "2i", 0.1993, 0.1662, 0.1052], ["C", "2i", 0.2533, 0.1852, 0.6143], ["C", "2i", 0.3029, 0.6429, 0.1125], ["C", "2i", 0.3379, 0.8293, 0.4912], ["C", "2i", 0.3435, 0.384, 0.4655], ["C", "2i", 0.3756, 0.2181, 0.1794], ["C", "2i", 0.3955, 0.0272, 0.3475], ["C", "2i", 0.41, 0.701, 0.5528], ["C", "2i", 0.4703, 0.699, 0.1877], ["C", "2i", 0.4595, 0.9088, 0.7537], ["H", "2i", 0.0032, 0.8255, 0.1007], ["H", "2i", 0.0199, 0.3772, 0.5684], ["H", "2i", 0.0825, 0.0927, 0.1565], ["H", "2i", 0.0998, 0.65, 0.905], ["H", "2i", 0.1444, 0.3655, 0.9906], ["H", "2i", 0.1527, 0.893, 0.5034], ["H", "2i", 0.1844, 0.5703, 0.1637], ["H", "2i", 0.2477, 0.8414, 0.9967], ["H", "2i", 0.2633, 0.2863, 0.236], ["H", "2i", 0.3173, 0.101, 0.0474], ["H", "2i", 0.2876, 0.8781, 0.7244], ["H", "2i", 0.3495, 0.7577, 0.2478], ["H", "2i", 0.3851, 0.9928, 0.8051], ["H", "2i", 0.423, 0.5773, 0.0559], ["H", "2i", 0.4113, 0.2272, 0.8617], ["H", "2i", 0.403, 0.3888, 0.7652], ["H", "2i", 0.5008, 0.2852, 0.1274], ["O", "2i", 0.0983, 0.1365, 0.682], ["O", "2i", 0.1936, 0.0866, 0.3832], ["O", "2i", 0.2703, 0.5034, 0.4124], ["N", "2i", 0.1966, 0.3191, 0.5506], ["N", "2i", 0.4987, 0.8885, 0.4076], ["F", "2i", 0.2532, 0.6439, 0.6325]], "relaxed_in": "r²SCAN+rVV10", "starting_structure": "a measured one from the Crystallography Open Database"}, "values": {"r²SCAN_gap_without_the_coupling_eV": 3.18, "r²SCAN_gap_with_the_coupling_eV": 3.18, "valence_top_at": "Γ", "conduction_bottom_at": "zone-boundary point k = (0, 0, 0.5)", "valence_spin_splitting_meV": 0, "valence_spin_splitting_coefficient_α_eV_Å": 0, "conduction_spin_splitting_meV": 0, "conduction_spin_splitting_coefficient_α_eV_Å": 0}, "ground_state": {"method": "r²SCAN+rVV10", "program": "dft", "energy_above_hull_meV_per_atom": 176, "magnetic_order": "none"}, "notes_on_the_results": {"notes": ["Without the coupling, neither edge is a threefold level that lies clear of the other bands, so no split-off energy is given.", "The remaining notes are on the crystal's structure and ground state.", "Its volume ends 6% smaller than in the measured structure from which it began. The calculation leaves out thermal and zero-point expansion."]}, "run_times": {"this_property": ["r²SCAN single point, 2 runs (70 atoms): 13 s (16 k-points) and 38 s (80 k-points) on 16 vCPUs (Intel Xeon).", "r²SCAN single point with band energies, 2 runs (70 atoms, 16 k-points): 20 s (bands at 80 k-points) and 24 s (bands at 30 k-points) on 16 vCPUs.", "r²SCAN+SOC single point with band energies (70 atoms, 16 k-points, with a search for the band edges over many further k-points): 38 s on 16 vCPUs (Intel Xeon).", "Together these used 35 vCPU-minutes."]}}